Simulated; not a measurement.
{"formula": "SrBiMn2O6", "space_group": "I4mm", "property": "orbital make-up of the electronic states", "method": {"name": "r²SCAN+U (U = 1.7 eV on Mn), with Löwdin's projections of the states", "program": "our DFT code", "known_error": "In our tests on eleven compounds of Cr to Ni, VASP's U, which acts on other orbitals than our DFT code's, gave the d states 1 to 9 points more of the valence edge, in one made the lowest empty state another band's, and moved the d states' centre up by up to 0.4 eV and the anion's p down by up to 0.6 in the five where those were compared, while another choice of orbitals often changes a share by 10 to 60% of itself."}, "notes": ["Our DFT code projects the states on free atoms' orbitals, made orthogonal by Löwdin's method, and our own script averages over energy, so counts and shares are approximate.", "A shell's centre is the mean energy of the middle 80% of its filled states, over all its element's atoms, and its marks are the means around their 10% and 90% points. Its count includes its share of the bonds, so a formally empty shell has one too.", "What a shell has below the lowest energy that is counted, as in the 2s bands of N, O and F, is left out, so its count can be short.", "Energies are from the Fermi level, and states are counted down to −12 eV, or −17 for Bi 6s. A shell may have gaps between its marks, so its centre is a mean and needn't be a level. Weight in a distant band can pull a mark far out, and the centre too.", "The U lowers the filled states of the shell that it acts on and raises the empty ones, so these figures depend on its size.", "Densities of states are of both spins, and are converged to about 5%, except beside narrow peaks and in dips. Those at the Fermi level are averaged over about 0.1 eV, so beside a steep edge they take in its tail.", "The rest of the states lies in shells that aren't named, such as most elements' outer s, or in no orbital, as between the atoms. Most metals' empty p shells aren't projected on, so their neighbours' counts and shares take in part of that weight.", "The empty d shell of Sr is projected on for the shares, and not for the counts.", "The d shell of Sr is wide enough to take in part of the neighbours' states, so its weight at the Fermi level can be too high.", "These states are calculated without spin–orbit coupling, which would split Bi 6p.", "The remaining notes are on the crystal's structure and ground state.", "r²SCAN+U can choose the wrong magnetic order, or give one to a crystal that really has none."], "caution": "The crystal's structure or ground state is in some doubt; see the notes after the results.", "values": {"filled_shells": {"Bi 6s": {"electrons_per_atom": 1.8, "centre_eV": -9.47, "lower_mark_eV": -10.6, "upper_mark_eV": -2.8}, "Bi 6p": {"electrons_per_atom": 1.3, "centre_eV": -4.32, "lower_mark_eV": -6.4, "upper_mark_eV": -2.1}, "Mn 3d": {"electrons_per_atom": 4.8, "centre_eV": -4.39, "lower_mark_eV": -6.4, "upper_mark_eV": -1.4}, "O 2p": {"electrons_per_atom": 5.1, "centre_eV": -3.48, "lower_mark_eV": -6.1, "upper_mark_eV": -1.5}}, "states_at_the_fermi_level_per_eV_per_atom": 0.097, "mean_states_per_eV_per_atom_in_ranges_from_the_fermi_level": {"−1.5 to 0 eV": 0.26, "−0.3 to 0 eV": 0.13, "0 to 0.3 eV": 0.089, "0 to 1.5 eV": 0.086}, "shares_at_the_fermi_level_percent": {"Mn 3d": 55, "O 2p": 36, "the rest": 8}, "states_at_the_fermi_level_per_eV_per_atom_of_its_element": {"Sr 4d": 0.001, "Bi 6s": 0.001, "Bi 6p": 0.004, "Mn 3d": 0.27, "O 2p": 0.058}}, "structure": {"cell": {"a": 5.478, "c": 7.803}, "sites": [["Sr", "2a", 0, 0, 0], ["Bi", "2a", 0, 0, 0.4555], ["Mn", "4b", 0, 0.5, 0.2567], ["O", "4b", 0, 0.5, 0.0129], ["O", "8c", 0.238, 0.238, 0.2738]], "relaxed_in": "r²SCAN+U (U = 1.7 eV on Mn)", "starting_structure": "a calculated one from the Materials Project"}, "ground_state": {"method": "r²SCAN+U", "program": "our DFT code", "energy_above_hull_meV_per_atom": 18, "magnetic_order": "ferromagnetic"}, "notes_on_the_results": {"notes": ["Within 1.5 eV of the Fermi level the density of states, per eV and atom and averaged over about 0.1 eV, is highest (0.82) at the lower end of that range. Within 1.5 eV of the Fermi level it is lowest (0.070) at −0.75 eV.", "The remaining notes are on the crystal's structure and ground state.", "The crystal's relaxation began in space group C2 with 10 atoms in the primitive cell, and ended within 0.03 Å of the higher symmetry of space group I4mm.", "Another structure of this formula, one from the Materials Project in space group Cm, lies 7 meV per atom below the crystal.", "The electrons with a U may settle in several states, and this is the lowest that a search found in this cell.", "The crystal comes out as a metal with its U, which suits insulators: a U favours moments, and an order of charges or orbitals that would open a gap can be missed."]}, "run_times": {"this_property": ["Our DFT code, r²SCAN+U single point with density of states, 2 runs (10 atoms, 9×9×9 k-mesh, 17×17×17 k-mesh for the density of states, spin-polarised): 37 to 56 s each on 16 vCPUs.", "Of these, the runs added for the analysis of the shells (methods run: r²SCAN+U) used 15 vCPU-minutes.", "Of these, the runs added for the analysis of the Fermi level (methods run: r²SCAN+U) used 9.9 vCPU-minutes.", "A calculation may also rest on runs that weren't added for it."]}}